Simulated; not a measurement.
{"formula": "KCd2AcF8", "space_group": "I-4m2", "property": "band gap", "method": {"name": "HSE06, without phonons or spin–orbit coupling, but for the values that name the coupling", "program": "dft"}, "notes": ["HSE06's band edges were sought on its k-mesh, at points where the ground state's bands lie at or near their edges, and where its own levels pointed to a narrower gap. So a place that symmetry doesn't fix is usually taken from those bands, and is only rough.", "The change that spin–orbit coupling makes to the gap is from HSE06 made self-consistent with it.", "Coordinates of k are in the reciprocal axes of the conventional cell."], "structure": {"cell": {"a": 5.729, "c": 11.183}, "sites": [["K", "2a", 0, 0, 0], ["Cd", "2b", 0, 0, 0.5], ["Cd", "2c", 0, 0.5, 0.25], ["Ac", "2d", 0, 0.5, 0.75], ["F", "16j", 0.2251, 0.2417, 0.3714]], "relaxed_in": "r²SCAN", "starting_structure": "a calculated one from the Alexandria database"}, "values": {"band_gap_eV": 6.36, "gap_type": "indirect", "valence_top_at": "near k = (0.28, 0, 1)", "conduction_bottom_at": "Γ", "least_direct_gap_eV": 6.44, "least_direct_gap_at": "Γ", "band_gap_with_spin_orbit_eV": 6.29, "least_direct_gap_with_spin_orbit_eV": 6.43}, "ground_state": {"method": "r²SCAN", "program": "dft", "energy_above_hull_meV_per_atom": 63, "band_gap_eV": 4.97, "band_gap_with_spin_orbit_eV": 4.93, "magnetic_order": "none"}, "notes_on_the_results": {"on_the_method": {"known_error": "In our tests on 19 halides to which it gave over 6 eV, HSE06 was 2 eV narrower than the measured gap on average."}}, "run_times": {"this_property": ["HSE06 single point with band energies, 2 runs (12 atoms): 30 s (32 k-points, bands at 3 k-points) and 30 s (16 k-points, bands at 2 k-points) on 16 vCPUs (Intel Xeon).", "HSE06+SOC single point with band energies (12 atoms, 16 k-points, bands at 2 k-points): 3.8 min on 32 vCPUs (Intel Xeon).", "Together these used 2.3 vCPU-hours."]}}